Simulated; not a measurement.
{"material": "amorphous SiO₂/largely crystalline HfO₂ with an oxide layer of 50% Li and 50% U", "family": "dipole layers between amorphous silica and largely crystalline hafnia", "design": {"dopant": "Li", "codopant": "U", "share": 50}, "added_cations_1e14_per_cm2": {"Li": 3.63, "U": 3.63}, "method": "Learned potentials made this structure. NEP89 quenched the two films, and PET-MAD relaxed them, and then, with every mass set to 25 u, melted the middle of the stack at 5000 K, held it at 3200 K for 4.5 ps, cooled it to 1400 K in 9 ps and then to 100 K, and relaxed it. r²SCAN at 500 eV (PAW, Γ point, dipole correction) then relaxed it for up to 12 steps, towards 0.12 eV/Å. Atoms tagged 0 stayed where the potentials put them, and those tagged 2 moved as one body. The undoped stacks' and crystalline oxides' values were calculated beforehand in the DFT code, with the same PAW files. A threshold shift is the vacuum step of a blank, which is the same stack with a layer of HfO₂, less this stack's.", "check_against_measurements": "This method missed its check: for six elements, differences between mean shifts were 0.32 V off, where 0.25 was allowed and predicting no change gives 0.44. That supports a large change's direction, and not its size. The other quantities are unchecked. No measured shift was compared for Li. No measured shift was compared for U.", "limits": "There is no silicon channel, gate metal or fixed charge, and the layer was put at the interface by hand. The potentials have no explicit long-range electrostatics. PET-MAD's energies favour large dipoles more than r²SCAN's do, so it probably exaggerates differences between layers. The slab's free faces can set its gap. The melt's height is fixed by an assumed volume for each oxide, which the added thickness mostly repeats.", "note": "This is one small glass. Its step scatters from glass to glass by 0.6 to 1.2 V, depending on the layer, so only the mean of many is a prediction. A state's shares are as the DFT code divides it among the atoms, and another division would give other shares.", "zero_of_the_shifts": "The blank only adds HfO₂ to HfO₂, which should shift nothing, yet its vacuum step lies 0.26 ± 0.05 V from that of the stack with no layer, for an unknown cause. So the zero of these shifts is unsure by about that much, and those from the blank were mostly more negative than the measured ones.", "threshold_shift_of_all_cells_V": {"mean": -0.603, "standard_error": 0.077, "cells": 122, "mean_from_the_stack_with_no_layer": -0.338}, "left_out_of_the_mean_because": "the gap was under 0.2 eV", "r2SCAN": {"vacuum_step_hafnia_less_silica_eV": -3.32, "slab_gap_eV": 0.042, "highest_filled_state_shares": {"O": 0.93, "Si": 0.05, "Hf": 0.0, "Li": 0.02, "U": 0.01}, "lowest_empty_state_shares": {"O": 0.1, "Si": 0.0, "Hf": 0.01, "Li": 0.0, "U": 0.89}, "threshold_shift_V": 1.495, "largest_force_left_eV_per_angstrom": 0.119, "dopants": {"Li": {"effective_coordination_number": 2.29, "oxygen_bond_angstrom": 1.883, "share_of_its_oxygens_on_Si": 0.7, "share_of_its_oxygens_on_Hf": 0.3}, "U": {"effective_coordination_number": 4.03, "oxygen_bond_angstrom": 1.977, "share_of_its_oxygens_on_Si": 0.25, "share_of_its_oxygens_on_Hf": 0.56}}, "Si_O_Si_bridges": 41, "oxygens_on_one_Si": 14, "O_O_bonds": 0}, "structure_from_the_learned_potentials": {"cell_angstrom": [10.5, 10.5, 29.0], "elements": "O Si O O O O O O Si Si O O O Si O O O Si O O Si O O O Si Si O Si Si Si Si O O O O O O Si Si O Si O Si O O O O O Si Si O O O Si O O O Si O O Si O Si O O Si Si O O O O O Hf O O O Hf O O O O O O O O O Hf O Hf O O O O O O O Hf O O O O O Hf O Hf O O O Hf O Hf Hf Hf O O O Hf O Hf Hf O O O Hf Hf O Hf O Hf O O Hf O O O Hf O Hf Hf Hf O Hf O O O Li Li U U O O O U U O O O O O Li O O O O O Li", "tags": "1100001100011111010100011011000110001000100101011100010010010101011010002121112222112222121221221112211112122222121211112112212221221111121221111111111111111111111111", "positions_angstrom": [[7.449, 2.514, 14.815], [0.614, 1.357, 9.284], [7.84, 9.416, 5.707], [8.157, 5.403, 7.496], [1.144, 0.239, 5.953], [3.814, 4.537, 5.694], [4.753, 9.9, 10.142], [6.984, 0.805, 9.633], [5.002, 1.686, 6.229], [2.759, 5.348, 6.656], [5.724, 2.92, 5.483], [6.342, 3.692, 12.606], [5.303, 2.61, 10.392], [5.034, 2.944, 11.94], [0.458, 0.977, 17.17], [2.837, 3.79, 16.138], [7.448, 3.324, 9.004], [10.404, 4.096, 10.754], [1.737, 1.59, 8.075], [3.826, 4.017, 11.993], [8.158, 5.497, 5.868], [0.932, 2.723, 5.755], [3.029, 6.828, 6.075], [9.432, 4.973, 9.794], [8.365, 8.356, 11.12], [9.995, 9.21, 8.759], [9.745, 8.554, 10.223], [2.245, 4.064, 12.212], [6.322, 9.556, 6.273], [4.019, 7.942, 6.691], [8.679, 4.283, 8.546], [4.723, 1.717, 12.962], [7.126, 8.699, 10.171], [1.177, 5.092, 6.555], [6.14, 9.698, 7.89], [0.122, 8.522, 5.71], [1.723, 2.526, 12.425], [4.744, 5.787, 8.553], [5.435, 4.437, 5.938], [9.903, 0.354, 8.808], [3.859, 0.516, 13.694], [5.652, 0.36, 5.612], [0.051, 3.935, 6.333], [0.232, 0.397, 12.838], [9.838, 3.474, 7.728], [5.36, 5.664, 9.977], [8.956, 8.503, 7.746], [1.488, 0.638, 10.474], [1.526, 0.96, 12.094], [6.28, 2.179, 9.158], [4.578, 7.365, 8.127], [5.369, 8.294, 5.859], [9.338, 4.465, 5.379], [4.211, 4.672, 16.104], [8.583, 6.984, 5.468], [2.973, 9.179, 6.6], [10.427, 2.591, 10.119], [1.333, 9.26, 6.557], [5.412, 1.902, 7.774], [1.435, 4.593, 10.884], [9.041, 8.372, 6.124], [2.83, 0.056, 12.464], [1.845, 1.586, 6.456], [3.786, 6.21, 15.778], [5.596, 4.886, 7.5], [6.662, 3.799, 14.206], [6.168, 9.864, 9.507], [3.397, 1.702, 6.046], [8.475, 9.274, 12.436], [3.217, 5.222, 8.239], [0.969, 8.95, 8.114], [6.674, 5.241, 5.239], [6.509, 7.82, 23.335], [7.772, 5.034, 14.248], [10.465, 6.082, 23.708], [8.871, 7.624, 14.734], [9.818, 7.9, 19.443], [8.96, 2.217, 20.033], [2.407, 9.578, 23.755], [5.212, 9.569, 23.704], [2.726, 4.322, 21.931], [0.006, 4.334, 21.745], [10.418, 3.09, 15.949], [4.782, 7.752, 18.31], [2.408, 6.072, 23.749], [7.982, 0.824, 21.944], [6.508, 0.821, 23.331], [7.654, 9.574, 23.761], [8.157, 4.616, 18.694], [0.013, 0.825, 21.748], [4.956, 4.509, 17.539], [10.458, 2.585, 23.699], [2.732, 0.823, 21.94], [1.342, 2.023, 19.496], [5.263, 7.815, 21.746], [7.984, 7.828, 21.95], [1.573, 2.998, 17.402], [1.446, 9.812, 19.293], [0.655, 6.222, 15.404], [5.255, 4.32, 21.739], [2.402, 2.577, 23.75], [2.828, 8.823, 17.112], [3.108, 0.888, 19.458], [9.267, 9.694, 20.188], [0.914, 4.929, 19.818], [0.014, 7.839, 21.755], [10.356, 4.116, 18.425], [7.978, 4.329, 21.938], [3.846, 6.072, 22.222], [7.649, 2.574, 23.75], [9.096, 6.078, 22.234], [1.258, 4.326, 23.328], [9.948, 9.353, 13.774], [5.261, 0.816, 21.744], [4.703, 9.882, 14.373], [5.211, 6.065, 23.7], [6.006, 7.47, 19.729], [6.526, 3.215, 19.59], [2.885, 8.11, 18.96], [8.209, 7.702, 16.729], [5.207, 2.573, 23.697], [1.236, 6.874, 19.361], [6.635, 8.578, 16.228], [1.264, 7.828, 23.338], [1.259, 0.826, 23.333], [3.941, 6.207, 20.141], [3.848, 9.573, 22.227], [7.654, 6.071, 23.759], [9.092, 2.578, 22.225], [6.505, 5.606, 19.573], [10.464, 9.586, 23.719], [3.842, 2.574, 22.22], [3.96, 2.564, 20.148], [7.752, 7.943, 18.924], [8.583, 0.52, 18.032], [2.001, 10.385, 16.213], [9.945, 8.372, 17.588], [6.504, 4.322, 23.327], [10.421, 0.635, 19.239], [9.1, 9.578, 22.239], [2.732, 7.825, 21.943], [4.672, 4.394, 19.456], [9.336, 5.928, 20.047], [2.495, 4.306, 18.799], [5.591, 0.65, 18.767], [6.579, 5.858, 11.174], [3.138, 9.829, 10.65], [2.109, 6.907, 14.497], [7.204, 1.365, 19.343], [9.023, 0.046, 15.167], [5.306, 4.159, 14.994], [1.137, 9.081, 14.937], [9.354, 6.03, 13.453], [8.972, 1.797, 16.112], [7.974, 2.913, 17.538], [3.831, 9.522, 20.11], [2.765, 1.024, 14.827], [0.222, 7.414, 12.977], [1.849, 5.04, 13.421], [4.798, 8.173, 16.418], [9.738, 4.349, 12.243], [8.09, 5.764, 17.187], [3.28, 7.544, 13.336], [8.212, 6.824, 11.743], [2.95, 1.33, 17.562], [6.386, 9.448, 14.623]]}, "structure_after_r2SCAN": {"cell_angstrom": [10.5, 10.5, 29.0], "elements": "O Si O O O O O O Si Si O O O Si O O O Si O O Si O O O Si Si O Si Si Si Si O O O O O O Si Si O Si O Si O O O O O Si Si O O O Si O O O Si O O Si O Si O O Si Si O O O O O Hf O O O Hf O O O O O O O O O Hf O Hf O O O O O O O Hf O O O O O Hf O Hf O O O Hf O Hf Hf Hf O O O Hf O Hf Hf O O O Hf Hf O Hf O Hf O O Hf O O O Hf O Hf Hf Hf O Hf O O O Li Li U U O O O U U O O O O O Li O O O O O Li", "tags": "1100001100011111010100011011000110001000100101011100010010010101011010002121112222112222121221221112211112122222121211112112212221221111121221111111111111111111111111", "positions_angstrom": [[7.836, 2.559, 14.419], [0.629, 1.341, 9.255], [7.84, 9.416, 5.707], [8.157, 5.403, 7.496], [1.144, 0.239, 5.953], [3.814, 4.537, 5.694], [4.804, 9.862, 10.19], [6.964, 0.824, 9.653], [5.002, 1.686, 6.229], [2.759, 5.348, 6.656], [5.724, 2.92, 5.483], [6.525, 3.834, 12.357], [5.251, 2.678, 10.318], [5.12, 3.097, 11.855], [0.758, 1.256, 16.885], [3.216, 3.991, 15.808], [7.448, 3.324, 9.004], [10.505, 4.107, 10.639], [1.737, 1.59, 8.075], [3.913, 4.172, 12.054], [8.158, 5.497, 5.868], [0.932, 2.723, 5.755], [3.029, 6.828, 6.075], [9.46, 4.984, 9.772], [8.432, 8.407, 11.13], [9.995, 9.21, 8.759], [9.804, 8.606, 10.248], [2.312, 4.192, 12.113], [6.322, 9.556, 6.273], [4.019, 7.942, 6.691], [8.679, 4.283, 8.546], [4.905, 1.864, 12.895], [7.188, 8.717, 10.183], [1.177, 5.092, 6.555], [6.14, 9.698, 7.89], [0.122, 8.522, 5.71], [1.848, 2.641, 12.333], [4.744, 5.787, 8.553], [5.435, 4.437, 5.938], [9.903, 0.354, 8.808], [4.045, 0.629, 13.56], [5.652, 0.36, 5.612], [0.051, 3.935, 6.333], [0.353, 0.57, 12.797], [9.838, 3.474, 7.728], [5.358, 5.659, 9.99], [8.956, 8.503, 7.746], [1.533, 0.641, 10.436], [1.659, 1.073, 12.014], [6.268, 2.192, 9.134], [4.578, 7.365, 8.127], [5.369, 8.294, 5.859], [9.338, 4.465, 5.379], [4.612, 4.836, 15.788], [8.583, 6.984, 5.468], [2.973, 9.179, 6.6], [10.48, 2.59, 10.095], [1.333, 9.26, 6.557], [5.412, 1.902, 7.774], [1.529, 4.636, 10.737], [9.041, 8.372, 6.124], [2.984, 0.194, 12.356], [1.845, 1.586, 6.456], [4.247, 6.361, 15.39], [5.596, 4.886, 7.5], [7.009, 3.878, 13.916], [6.2, 9.861, 9.501], [3.397, 1.702, 6.046], [8.511, 9.347, 12.452], [3.217, 5.222, 8.239], [0.969, 8.95, 8.114], [6.674, 5.241, 5.239], [6.937, 8.069, 23.006], [8.092, 5.12, 14.054], [10.893, 6.33, 23.38], [9.259, 7.619, 14.57], [10.236, 8.132, 19.103], [9.379, 2.465, 19.697], [2.835, 9.827, 23.427], [5.64, 9.818, 23.376], [3.154, 4.571, 21.603], [0.434, 4.582, 21.416], [10.72, 3.33, 15.614], [5.216, 8.023, 17.953], [2.836, 6.321, 23.421], [8.409, 1.072, 21.615], [6.935, 1.07, 23.003], [8.081, 9.823, 23.433], [8.567, 4.839, 18.378], [0.44, 1.073, 21.42], [5.338, 4.723, 17.235], [10.886, 2.834, 23.37], [3.159, 1.072, 21.612], [1.765, 2.26, 19.2], [5.69, 8.063, 21.418], [8.412, 8.076, 21.622], [1.962, 3.213, 17.072], [1.885, 10.057, 18.848], [1.155, 6.478, 15.437], [5.683, 4.568, 21.41], [2.829, 2.826, 23.422], [3.155, 8.843, 16.741], [3.567, 1.131, 19.13], [9.72, 9.922, 19.871], [1.311, 5.152, 19.477], [0.442, 8.088, 21.427], [10.754, 4.333, 18.097], [8.406, 4.578, 21.61], [4.274, 6.32, 21.893], [8.077, 2.823, 23.421], [9.524, 6.326, 21.906], [1.686, 4.575, 23.0], [10.148, 9.435, 13.611], [5.689, 1.065, 21.415], [4.883, 9.972, 14.222], [5.639, 6.314, 23.372], [6.387, 7.704, 19.405], [6.925, 3.463, 19.267], [3.312, 8.299, 18.63], [8.515, 7.966, 16.486], [5.634, 2.821, 23.369], [1.638, 7.102, 19.031], [7.008, 8.781, 15.77], [1.692, 8.076, 23.01], [1.686, 1.075, 23.004], [4.344, 6.48, 19.796], [4.275, 9.822, 21.898], [8.082, 6.319, 23.431], [9.519, 2.827, 21.896], [6.901, 5.849, 19.24], [10.891, 9.834, 23.391], [4.27, 2.822, 21.892], [4.378, 2.819, 19.827], [8.13, 8.21, 18.623], [8.923, 0.719, 17.756], [2.241, 10.464, 16.054], [10.321, 8.656, 17.272], [6.932, 4.57, 22.998], [10.838, 0.886, 18.958], [9.528, 9.826, 21.91], [3.16, 8.074, 21.615], [5.066, 4.642, 19.133], [9.738, 6.16, 19.712], [2.884, 4.532, 18.462], [5.949, 0.978, 18.4], [6.728, 5.76, 11.082], [3.145, 9.808, 10.572], [2.441, 7.108, 14.327], [7.593, 1.631, 18.99], [9.225, 0.11, 15.057], [5.697, 4.171, 14.779], [1.376, 9.249, 14.713], [9.734, 6.061, 13.301], [9.363, 1.954, 15.752], [8.341, 3.099, 17.193], [4.243, 9.751, 19.778], [2.944, 1.142, 14.688], [0.45, 7.56, 12.775], [1.762, 5.214, 13.25], [5.166, 8.478, 15.987], [9.88, 4.359, 12.163], [8.471, 6.005, 16.914], [3.467, 7.66, 13.009], [8.433, 6.862, 11.762], [3.297, 1.526, 17.258], [6.664, 9.572, 14.082]]}, "run_times": ["melt and quench of 2 cells with the learned potential PET-MAD, 64 runs (166 atoms): 2,204 to 5,526 s each on 4 vCPUs (AMD EPYC, Intel Xeon).", "r²SCAN relaxation, 127 runs (166 atoms): 460 to 5,782 s each on 16 vCPUs (AMD EPYC, Intel Xeon).", "HSE06 single point, 4 runs (166 atoms): 668 to 1,312 s each on 16 vCPUs (AMD EPYC, Intel Xeon)."]}